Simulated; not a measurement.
{"formula": "MgGa", "space_group": "C2/m", "property": "relaxed structure and formation energy", "method": {"name": "r²SCAN", "program": "dft", "known_error": "On alloys and other crystals with few anions or none in our tests, it missed measured formation enthalpies by 0.05 eV per atom and volumes by 1.5% on average. Its competing phases and elements may have used any of our builds. Put on one zero, their energies agreed within 0.13 meV per atom in nine of ten, but about one magnetic run in fifty ended in another state."}, "notes": ["A learned potential took the relaxation's first steps, and DFT finished it. No distortion of lower symmetry was looked for, except any that an order of spins or orbitals brings, so the crystal may be unstable against one.", "The hull is built from a list of measured and predicted phases of these elements, in the same method. Most of those were relaxed by a learned potential and then loosely by DFT, which in a few left the potential's cell as it was.", "The states at the Fermi level are averaged over about 0.1 eV.", "A label such as Mg1 counts that element's sites, in the structure's order.", "The formation energy is relative to hcp Mg and α-Ga."], "caution": "Some of these results are doubtful; see the notes after them.", "structure": {"cell": {"a": 19.797, "b": 3.082, "c": 4.931, "beta": 93.71}, "sites": [["Mg", "4i", 0.07, 0, 0.3544], ["Mg", "4i", 0.1786, 0, 0.8844], ["Ga", "4i", 0.3036, 0, 0.6184], ["Ga", "4i", 0.4482, 0, 0.1566]], "relaxed_in": "r²SCAN", "before_relaxation": {"source": "a calculated one from the Alexandria database", "space_group": "C2/m", "cell": {"a": 20.383, "b": 3.016, "c": 5.044, "beta": 91.73}, "sites": [["Mg", "4i", 0.0685, 0, 0.3498], ["Mg", "4i", 0.1799, 0, 0.8878], ["Ga", "4i", 0.305, 0, 0.6152], ["Ga", "4i", 0.4463, 0, 0.1565]]}}, "values": {"formation_energy_eV_per_atom": -0.12, "energy_above_hull_meV_per_atom": 53, "cohesive_energy_eV_per_atom": 2.4, "band_gap_eV": 0.0, "states_at_fermi_level_per_eV_per_atom": 0.32, "unenhanced_sommerfeld_coefficient_mJ_per_K2_per_mol_of_atoms": 0.76, "density_g_per_cm3": 4.16, "volume_Å3_per_atom": 18.76, "magnetic_order": "none", "dimensions_of_bonding": 3, "is_polar": false, "nearest_neighbours_Å": {"Ga–Ga": 2.65, "Mg–Ga": 2.88}, "neighbours": {"Mg1": "8 Ga at 2.90 to 2.97 Å and 5 Mg at 3.08 to 3.27 Å", "Mg2": "7 Ga at 2.88 to 2.96 Å and 6 Mg at 3.08 to 3.36 Å", "Ga1": "4 Ga (2 at 2.82 and 2 at 3.08 Å) and 7 Mg at 2.88 to 2.96 Å", "Ga2": "3 Ga (1 at 2.65 and 2 at 3.08 Å) and 8 Mg at 2.90 to 2.97 Å"}, "lowest_mixture_of_other_formulas": [{"formula": "Mg2Ga", "space_group": "P-62c", "share_of_atoms": 0.5, "formation_energy_eV_per_atom": -0.154, "structure_is_from": "the Materials Project"}, {"formula": "MgGa2", "space_group": "P6_3/mmc", "share_of_atoms": 0.5, "formation_energy_eV_per_atom": -0.149, "structure_is_from": "the Materials Project"}], "energy_above_that_mixture_meV_per_atom": 31}, "measured": ["Measured on MgGa (I41/a): formation enthalpy -21.07 kJ/mol, or -0.1092 eV/atom (derived from measured fusion and liquid mixing enthalpies, fusion and mixing calorimetry).", "Measured on MgGa (I41/a): formation enthalpy -26 kJ/mol (referred to solid Mg and solid Ga).", "Measured on MgGa (I41/a): volume 19.16 Å³/atom (diffraction)."], "notes_on_the_results": {"notes": ["The crystal lies 53 meV per atom above another structure of this formula, one built by analogy with a form of CaGa, in space group Cmcm. That structure has a formation energy of −0.173 eV per atom and 19.8 Å³ per atom, and is listed with 4 atoms in its primitive cell. On its own mesh of k-points, that structure's gap is zero in r²SCAN.", "Another structure of this formula, one from the Materials Project in space group I4_1/a, lies 45 meV per atom below the crystal.", "No moments survive from a start with parallel spins."]}, "run_times": {"relaxation_and_ground_state": ["The learned potential PET-MAD, first guess at the structure, which DFT may not use (8 atoms): 15 s on 4 vCPUs (Intel Xeon).", "r²SCAN single point, 2 runs (8 atoms): 15 s (288 k-points, light settings) and 17 s (64 k-points, spin-polarised) on 4 vCPUs (Intel Xeon).", "r²SCAN single point, 2 runs (8 atoms): 8 s (640 k-points) and 15 s (288 k-points, spin-polarised, light settings) on 16 vCPUs (Intel Xeon).", "r²SCAN relaxation, 2 runs (8 atoms): 14 s (288 k-points, 6 steps) and 26 s (640 k-points, 5 steps) on 16 vCPUs (Intel Xeon).", "r²SCAN single point with band energies (8 atoms, 320 k-points, bands at 447 k-points): 27 s on 16 vCPUs (Intel Xeon).", "Together these used 27 vCPU-minutes."]}}